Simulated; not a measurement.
{"film": "amorphous La₂O₃", "guest": "Cr", "method": "Plane-wave PAW DFT in our DFT code, at Γ, in fixed periodic cells with one added atom of the guest. Many starts were proposed by a learned potential, and r²SCAN found every structure here, with a cutoff of 330 eV, coarse grids and a held total spin. Energies are single points at those structures, with a free spin and the program's search for lower electronic states, in r²SCAN, r²SCAN+rVV10 and PBEsol at 570 eV, and in HSE06 and DD-PBE0 at 510 eV. (The cutoffs are smooth, and the program's warnings quote their upper ends, 10% higher.) Another method may prefer another site, spin or path than r²SCAN's. DD-PBE0 is PBE0 with 1/ε∞ of exact exchange, here 0.24. A full shell with a wide gap was tested for a magnetic state only in r²SCAN. There is no spin–orbit coupling, and no thermal or zero-point term. A cell's highest filled and lowest empty Kohn–Sham levels are given where they lie at the guest, shifted for its images, which can put them outside the gap.", "cells": "The film is modelled by 6 periodic cells, with no surface, which were chosen from 9 for a low energy and a wide gap. First the learned potential PET-MAD-S 1.6 quenched them from the melt at a median rate of about 400 K/ps, with springs to keep hot anions from pairing. r²SCAN, in an earlier build of our DFT code, then aged each by keeping whichever of over 100 local disturbances lowered it, and r²SCAN+rVV10 relaxed it to zero stress. This record uses 1 of them. Cell 2 is left out, as its film partly crystallised during the searches. Cell 3 is left out, as its film partly crystallised during the searches.", "check_against_measurements": "We found no measured energy of solution or charge level to check these against. Ten ions' bonds in silica, two silicate glasses and As₂Se₃ were a mean of 3.7% from those in X-ray absorption, and mostly too long, which missed our mark of 3%. The measured ions have compensating charges nearby, which these lack, and six are in a glass of another composition.", "known_errors": "Cells scatter by a median 0.14 eV, and in 10 trials another seed's first search moved the stablest energy by a mean of 0.15 eV (each about 6% of a typical one), and at worst by 0.65 eV. In cells four times as large, 9 energies at charge +1 moved by a mean of 0.02 eV (about 1%), 16 at +2 by 0.10 eV (2%), and 10 at higher charges by 0.25 eV (5%), and at worst by 0.53 eV. About a tenth of charged sites have a potential that is centred away from the guest, and can be further off. VASP's r²SCAN, at the same structures, differed from 21 energies of solution by a mean of 0.04 eV (1.5%). A search twice as hard found a site over 0.1 eV lower for 16 of 81 charges, and ended that much higher for 3. Real films have rarer and deeper sites, and other defects, than a few small cells do, and their density may differ.", "film_alone": {"atoms_in_a_cell": {"La": 42, "O": 63}, "density_g_per_cm3": 6.28, "r²SCAN_permittivity_at_Γ_as_a_median_of_three_cells": {"static": 26.45, "optical": 4.24}, "gap_at_Γ_eV": {"r²SCAN": 3.87, "r²SCAN+rVV10": 3.78, "PBEsol": 3.37, "HSE06": 4.91, "DD-PBE0": 5.56}}, "definitions": "An energy of solution is that of moving one atom from its own crystal (antiferromagnetic bcc Cr, relaxed in each semilocal method on a dense mesh), or from the vacuum, to the lowest site found in a cell. Any electrons go to or from the middle of that method's gap. A real contact sets another Fermi level, and each eV higher adds the charge × 1 eV, so a negative energy needn't mean that the metal dissolves. A charge is the whole cell's, and needn't be the guest's oxidation state. Its images are corrected by Kumagai and Oba's scheme. Charges from 0 to +4 were tried. A learned potential relaxed over 100 starts in a cell, in its voids and its bonds, and at each charge r²SCAN relaxed the lowest few and some others. In cell 2 r²SCAN also started from low sites found there for Rh, Sb and V. In cell 3 r²SCAN also started from low sites found there for Rh. The guest replaces no atom, so a slow reaction with the film could end lower. A charge has values only if r²SCAN leaves no loose electron, hole or spin in the film in at least half of the cells, though the film's own bonds may take up or give a pair of electrons. A level under 0 or over the gap lies in a band. Two of the film's atoms count as bonded up to 0.33 Å over their covalent radii's sum, unless both are Si, Ge, B or P and they share two or more N, O or C neighbours. A bond is listed as broken or made only if their distance also changes by over 0.5 Å, and a metal's contacts with metals, Si or Ge aren't listed.", "stablest_charge_at_mid-gap": {"r²SCAN": "+3", "r²SCAN+rVV10": "+3", "PBEsol": "+3", "HSE06": "+3", "DD-PBE0": "+3"}, "its_mean_energy_of_solution_eV": {"from_its_crystal": {"r²SCAN": -1.18, "r²SCAN+rVV10": -1.43, "PBEsol": -0.33}, "from_the_free_atom": {"r²SCAN": -4.67, "r²SCAN+rVV10": -5.17, "PBEsol": -5.07, "HSE06": -4.47, "DD-PBE0": -4.55}}, "references'_moments_μB": {"the_free_atom": 6.0, "an_atom_of_its_crystal": {"r²SCAN": 2.4, "r²SCAN+rVV10": 2.4, "PBEsol": 0.0}}, "mean_charge_levels_over_the_valence_edge_eV": {"r²SCAN": {"+4/+3": 1.11, "+3/+2": 2.2, "+2/0": 3.05}, "r²SCAN+rVV10": {"+4/+3": 1.04, "+3/+2": 2.18, "+2/0": 3.04}, "PBEsol": {"+4/+3": 1.43, "+3/+2": 1.99, "+2/0": 2.57}, "HSE06": {"+4/+3": 1.76, "+3/+2": 2.76, "+2/0": 3.68}, "DD-PBE0": {"+4/+3": 2.06, "+3/+2": 3.09, "+2/0": 4.02}}, "methods_agree_on": {"the_stablest_charge": true, "the_sign_from_its_crystal": true, "the_sign_from_the_free_atom": true}, "by_charge": {"0": {"mean_from_its_crystal_eV": {"r²SCAN": 1.31, "r²SCAN+rVV10": 1.15, "PBEsol": 1.75}, "mean_from_the_free_atom_eV": {"r²SCAN": -2.18, "r²SCAN+rVV10": -2.6, "PBEsol": -3.0, "HSE06": -1.72, "DD-PBE0": -1.75}, "r²SCAN_lowest_sites": {"cell 1": {"from_its_crystal_eV": 1.31, "film's_bonds_changed": "none", "neighbours_Å": "O 1.88, O 1.93, La 3.27, La 3.58, La 3.85", "guest's_Bader_charge_e": 0.33, "cell's_moment_μB": 4.0, "guest's_Hirshfeld_moment_μB": 3.62, "highest_filled_level": {"over_the_film's_valence_edge_eV": 2.45, "share_on_the_guest": 0.44}, "atoms_within_3.6_Å_of_the_guest_xyz": "O 1.65 -0.80 0.37; O -1.80 0.68 0.21; La -1.98 -2.44 0.89; La 2.34 0.69 2.25; La -1.23 3.07 -0.70; La -2.04 1.18 2.46; O -1.55 -1.16 -2.89; La 3.18 -0.38 -1.45; O 0.17 0.53 3.48; La 0.03 0.70 -3.51; O 1.55 -1.18 -3.02; La -3.23 0.04 -1.60"}}}, "+2": {"mean_from_its_crystal_eV": {"r²SCAN": -0.92, "r²SCAN+rVV10": -1.14, "PBEsol": -0.02}, "mean_from_the_free_atom_eV": {"r²SCAN": -4.41, "r²SCAN+rVV10": -4.88, "PBEsol": -4.77, "HSE06": -4.17, "DD-PBE0": -4.24}, "r²SCAN_lowest_sites": {"cell 1": {"from_its_crystal_eV": -0.92, "charge_correction_in_that_eV": 0.19, "film's_bonds_changed": {"broken": {"La–O": 31}, "made": {"La–O": 37}}, "neighbours_Å": "O 2.00, O 2.01, O 2.06, O 2.11, O 2.13", "guest's_Bader_charge_e": 1.34, "cell's_moment_μB": 4.0, "guest's_Hirshfeld_moment_μB": 3.27, "highest_filled_level": {"over_the_film's_valence_edge_eV": 1.75, "share_on_the_guest": 0.6}, "atoms_within_3.6_Å_of_the_guest_xyz": "O -1.51 -0.41 1.25; O -1.29 0.16 -1.53; O 1.15 0.22 1.69; O 1.71 0.51 -1.12; O 0.20 -1.99 -0.74; La 2.68 -1.45 -0.19; La 0.22 1.61 -2.64; La -2.32 -2.13 -0.25; La 2.15 2.29 0.55; La -1.08 1.60 2.60; La 0.11 -1.93 2.64; La -3.33 1.08 -0.36"}}}, "+3": {"mean_from_its_crystal_eV": {"r²SCAN": -1.18, "r²SCAN+rVV10": -1.43, "PBEsol": -0.33}, "mean_from_the_free_atom_eV": {"r²SCAN": -4.67, "r²SCAN+rVV10": -5.17, "PBEsol": -5.07, "HSE06": -4.47, "DD-PBE0": -4.55}, "r²SCAN_lowest_sites": {"cell 1": {"from_its_crystal_eV": -1.18, "charge_correction_in_that_eV": 0.45, "film's_bonds_changed": {"broken": {"La–O": 31}, "made": {"La–O": 37}}, "neighbours_Å": "O 1.87, O 1.94, O 1.94, O 1.99, O 2.08", "guest's_Bader_charge_e": 1.7, "cell's_moment_μB": 3.0, "guest's_Hirshfeld_moment_μB": 2.58, "highest_filled_level": {"over_the_film's_valence_edge_eV": 0.74, "share_on_the_guest": 0.61}, "lowest_empty_level": {"over_the_film's_valence_edge_eV": 2.63, "share_on_the_guest": 0.54}, "atoms_within_3.6_Å_of_the_guest_xyz": "O 0.20 -1.75 -0.62; O -1.48 -0.28 1.22; O -1.24 0.30 -1.47; O 1.07 0.37 1.63; O 1.69 0.61 -1.06; La 2.72 -1.34 -0.15; La -2.38 -2.05 -0.19; La 0.27 1.71 -2.65; La 0.10 -1.83 2.68; La 2.20 2.41 0.58; La -1.10 1.72 2.68; La -3.34 1.19 -0.33"}}}, "+4": {"mean_from_its_crystal_eV": {"r²SCAN": -0.36, "r²SCAN+rVV10": -0.58, "PBEsol": -0.07}, "mean_from_the_free_atom_eV": {"r²SCAN": -3.84, "r²SCAN+rVV10": -4.32, "PBEsol": -4.81, "HSE06": -3.78, "DD-PBE0": -3.83}, "r²SCAN_lowest_sites": {"cell 1": {"from_its_crystal_eV": -0.36, "charge_correction_in_that_eV": 0.96, "film's_bonds_changed": {"broken": {"La–O": 18}, "made": {"La–O": 16}}, "neighbours_Å": "O 1.77, O 1.81, O 1.83, O 2.00, O 2.07", "guest's_Bader_charge_e": 1.97, "cell's_moment_μB": 2.0, "guest's_Hirshfeld_moment_μB": 1.84, "highest_filled_level": {"over_the_film's_valence_edge_eV": 0.33, "share_on_the_guest": 0.58}, "lowest_empty_level": {"over_the_film's_valence_edge_eV": 1.87, "share_on_the_guest": 0.59}, "atoms_within_3.6_Å_of_the_guest_xyz": "O -0.40 -0.63 1.61; O 1.69 0.49 -0.43; O -1.63 -0.03 -0.82; O -0.49 1.89 0.40; O 0.24 -1.92 -0.72; La -2.14 -2.22 0.38; La -2.30 1.28 1.82; La -1.41 -0.22 -3.18; La 1.45 3.14 0.57"}}}}, "charges_with_no_value": {"+1": "In r²SCAN an electron lies in the film, away from the guest, in most or all of the cells."}, "doubts": ["Some of these results are doubtful; see the notes after them."], "notes_on_the_results": {"doubts": ["At charge 0 in cell 1, a site that was lower only by the film's own settling was passed over.", "At charge +2 in cell 1, the film ends 0.81 eV lower in r²SCAN once the guest is taken out again, and that gain isn't counted.", "At charge +3 in cell 1, the film ends 0.81 eV lower in r²SCAN once the guest is taken out again, and that gain isn't counted.", "At charge +4 in cell 1, a site that was lower only by the film's own settling was passed over."]}, "run_times": ["the guest's starting places, by geometry alone: 6 s on 4 vCPUs (AMD EPYC 9755).", "relaxations with a learned potential, and not DFT, 10 runs (106 atoms): 6 to 15 s each on one shared H100.", "relaxations at each charge, in r²SCAN at the searches' cutoff, in our DFT code (106 atoms): 466 s on one H100.", "relaxations at each charge, in r²SCAN at the searches' cutoff, in our DFT code (106 atoms): 8,746 s on 4 vCPUs (AMD EPYC 9755).", "single points in r²SCAN, then r²SCAN+rVV10, then PBEsol, with the search for lower states, in our DFT code, 6 runs (105 to 106 atoms): 85 to 935 s each on 8 vCPUs (AMD EPYC, AMD EPYC 9755).", "single points in HSE06, then DD-PBE0, with the search for lower states, in our DFT code (105 atoms): 14 s on one H200.", "relaxations of the film with the guest taken out, in r²SCAN at the searches' cutoff, in our DFT code, 4 runs (105 atoms): 244 to 1,598 s each on 4 vCPUs (AMD EPYC 9755).", "single points in r²SCAN, with the search for lower states, in our DFT code, 3 runs (105 atoms): 132 to 540 s each on 8 vCPUs (AMD EPYC 9755).", "single points in HSE06, then DD-PBE0, with the search for lower states, in our DFT code, 5 runs (106 atoms): 38 to 45 s each on one H100.", "the free atom in r²SCAN, in our DFT code (1 atoms): 26 s on 8 vCPUs (AMD EPYC).", "the free atom in r²SCAN+rVV10, in our DFT code (1 atoms): 35 s on 8 vCPUs (AMD EPYC).", "the free atom in PBEsol, in our DFT code (1 atoms): 19 s on 8 vCPUs (AMD EPYC).", "the free atom in HSE06, in our DFT code (1 atoms): 29 s on 8 vCPUs (AMD EPYC).", "the free atom in DD-PBE0, in our DFT code (1 atoms): 40 s on 8 vCPUs (AMD EPYC 9755).", "the guest's own crystal, relaxed in r²SCAN, in our DFT code (2 atoms): 11 s on 8 vCPUs (AMD EPYC).", "the guest's own crystal, relaxed in r²SCAN+rVV10, in our DFT code (2 atoms): 11 s on 8 vCPUs (AMD EPYC).", "the guest's own crystal, relaxed in PBEsol, in our DFT code (2 atoms): 16 s on 8 vCPUs (AMD EPYC)."]}